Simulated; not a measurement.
{"formula": "YNiRh2", "space_group": "R-3m", "property": "relaxed structure and formation energy", "method": {"name": "r²SCAN", "program": "dft", "known_error": "On alloys and other crystals with few anions or none in our tests, it missed measured formation enthalpies by 0.05 eV per atom and volumes by 1.5% on average. Its competing phases and elements may have used any of our builds. Put on one zero, their energies agreed within 0.13 meV per atom in nine of ten, but about one magnetic run in fifty ended in another state."}, "notes": ["A learned potential took the relaxation's first steps, and DFT finished it. No distortion of lower symmetry was looked for, except any that an order of spins or orbitals brings, so the crystal may be unstable against one.", "The hull is built from a list of measured and predicted phases of these elements, in the same method. Most of those were relaxed by a learned potential and then loosely by DFT, which in a few left the potential's cell as it was.", "In our tests the cohesive energies of 22 transition metals missed by 0.4 eV per atom on average, and a compound carries its elements' errors in proportion.", "The states at the Fermi level are averaged over about 0.1 eV.", "A label such as Y1 counts that element's sites, in the structure's order.", "The formation energy is relative to hcp Y (ferromagnetic in r²SCAN, unlike the real metal; the moments lower that metal by about 40 meV per Y atom), ferromagnetic fcc Ni and fcc Rh.", "Our list of phases has no other structure of this formula, so none was compared."], "structure": {"cell": {"a": 5.231, "c": 24.488}, "sites": [["Y", "3a", 0, 0, 0], ["Y", "6c", 0, 0, 0.1403], ["Ni", "3b", 0, 0, 0.5], ["Ni", "6c", 0, 0, 0.3329], ["Rh", "18h", 0.1664, 0.8336, 0.2517]], "relaxed_in": "r²SCAN", "before_relaxation": {"source": "a calculated one from the Alexandria database", "space_group": "R-3m", "cell": {"a": 5.282, "c": 24.77}, "sites": [["Y", "3a", 0, 0, 0], ["Y", "6c", 0, 0, 0.1404], ["Ni", "3b", 0, 0, 0.5], ["Ni", "6c", 0, 0, 0.333], ["Rh", "18h", 0.1662, 0.8338, 0.2514]]}}, "values": {"formation_energy_eV_per_atom": -0.56, "energy_above_hull_meV_per_atom": 21, "cohesive_energy_eV_per_atom": 5.47, "band_gap_eV": 0.0, "states_at_fermi_level_per_eV_per_atom": 0.6, "unenhanced_sommerfeld_coefficient_mJ_per_K2_per_mol_of_atoms": 1.41, "density_g_per_cm3": 9.1, "volume_Å3_per_atom": 16.12, "magnetic_order": "none", "dimensions_of_bonding": 3, "is_polar": false, "nearest_neighbours_Å": {"Ni–Rh": 2.5, "Y–Rh": 2.98, "Y–Ni": 3.02}, "neighbours": {"Y1": "6 Ni at 3.02 Å, 12 Rh at 3.29 Å and 2 Y at 3.44 Å", "Y2": "9 Rh (6 at 2.98 and 3 at 3.12 Å), 3 Ni at 3.09 Å and 4 Y (3 at 3.28 and 1 at 3.44 Å)", "Ni1": "6 Rh at 2.57 Å and 6 Y at 3.09 Å [icosahedron]", "Ni2": "6 Rh (3 at 2.50 and 3 at 2.51 Å), 3 Y at 3.02 Å and 3 Ni at 3.02 Å", "Rh": "3 Ni (1 at 2.50, 1 at 2.51 and 1 at 2.57 Å), 4 Rh (2 at 2.61 and 2 at 2.62 Å) and 5 Y (2 at 2.98, 1 at 3.12 and 2 at 3.29 Å) [icosahedron]"}, "lowest_mixture_of_other_formulas": [{"formula": "YRh2", "space_group": "Fd-3m", "share_of_atoms": 0.75, "formation_energy_eV_per_atom": -0.774, "structure_is_from": "the Materials Project"}, {"formula": "Ni", "share_of_atoms": 0.25}], "energy_above_that_mixture_meV_per_atom": 21}, "notes_on_the_results": {"notes": ["The relaxed crystal is itself among the listed phases, one from Alexandria.", "No lower state came from starting with parallel or opposed spins."]}, "run_times": {"relaxation_and_ground_state": ["The learned potential PET-OMat, first guess at the structure, which DFT may not use (12 atoms): 10 s on 4 vCPUs (AMD EPYC).", "r²SCAN single point, 8 runs (12 atoms): from 10 s (196 k-points, light settings) to 33 s (196 k-points, spin-polarised, light settings) on 4 vCPUs, summing to 2.6 min.", "r²SCAN single point, 4 runs (24 atoms, spin-polarised, light settings): from 17 s (98 k-points) to 42 s (100 k-points) on 16 vCPUs (AMD EPYC), summing to 2.0 min.", "r²SCAN relaxation, 2 runs (12 atoms): 12 s (196 k-points, 5 steps) and 12 s (500 k-points, 3 steps) on 16 vCPUs (AMD EPYC).", "r²SCAN single point with band energies (12 atoms, 256 k-points, bands at 150 k-points): 11 s on 16 vCPUs (AMD EPYC).", "Together these used 53 vCPU-minutes."]}}